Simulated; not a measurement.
{"formula": "InGa2N3", "space_group": "Cc", "property": "effective masses", "method": {"name": "r²SCAN without spin–orbit coupling or phonons, as the bare bands' conductivity masses, averaged over each edge's carriers at 300 K", "program": "The DFT code and BoltzTraP2 26.3.1", "known_error": "In our tests against HSE06 with spin–orbit coupling, r²SCAN's mean masses were 8% off for the electrons of 12 semiconductors and 13% off for the holes of nine, which were mostly too light."}, "notes": ["A carrier's mass is the harmonic mean over directions.", "The distance to the next band is the least at one k-point, among the states within 0.1 eV of the edge.", "The remaining notes are on the crystal's structure and ground state.", "The gap in r²SCAN is typically 20 to 30% too narrow, by our tests."], "structure": {"cell": {"a": 5.701, "b": 9.916, "c": 5.679, "beta": 109.04}, "sites": [["In", "4a", 0, 0.0869, 0], ["Ga", "4a", 0.0009, 0.4173, 0.9982], ["Ga", "4a", 0.4985, 0.2455, 0.9978], ["N", "4a", 0.359, 0.4033, 0.1035], ["N", "4a", 0.3635, 0.2354, 0.6303], ["N", "4a", 0.3991, 0.0815, 0.1325]], "relaxed_in": "r²SCAN", "starting_structure": "a calculated one from the Alexandria database"}, "values": {"electron_mass_mₑ": 0.13, "electron_masses_by_direction_mₑ": {"at 4° from the normal to the bc plane": 0.12, "across that direction": 0.13}, "electron_density_of_states_mass_mₑ": 0.12, "effective_density_of_conduction_states_at_300_K_per_cm3": 1e+18, "conduction_bottom_at": "Γ", "distance_to_the_next_conduction_band_eV": 3.13, "hole_mass_mₑ": 1.0, "hole_masses_by_direction_mₑ": {"at 4° from the normal to the ab plane": 0.68, "at 4° from a": 1.2, "along b": 1.6}, "hole_density_of_states_mass_mₑ": 2.1, "effective_density_of_valence_states_at_300_K_per_cm3": 7.5e+19, "valence_top_at": "Γ", "distance_to_the_next_valence_band_eV": 0.0}, "ground_state": {"method": "r²SCAN", "program": "dft", "energy_above_hull_meV_per_atom": 37, "magnetic_order": "none"}, "notes_on_the_results": {"notes": ["The remaining notes are on the crystal's structure and ground state.", "Another structure of this formula, one from the Materials Project in space group Cmc2_1, lies 25 meV per atom below the crystal."]}, "run_times": {"this_property": ["r²SCAN single point with band energies, 5 runs (12 atoms, 4×4×4 k-mesh): from 10 s (bands at 109 k-points) to 17 s (bands at 320 k-points) on 16 vCPUs (AMD EPYC), summing to 63 s.", "BoltzTraP2, band interpolation and Boltzmann transport (12 atoms, 4 bands, 638 irreducible k-points): 7 s on 4 vCPUs (AMD EPYC).", "Together these used 17 vCPU-minutes."]}}